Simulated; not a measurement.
{"material": "amorphous Ca₀.₉Mg₀.₁O₁ on Ga₂AsSb", "family": "amorphous insulators on silicon, germanium and other cubic channels", "design": {"channel": "Ga2AsSb", "host": "Ca", "guest": "Mg", "share": 0.1, "nitrogen": 0}, "what": "one cell of amorphous Ca₀.₉Mg₀.₁O₁", "formula": "Ca51Mg6O57", "method": "Quenched from the melt with the learned potential PET-MAD, which also gave the vibrations, and relaxed with its cell in r²SCAN (our DFT code). The gap with vibrations is from one snapshot, so its difference from the gap at rest is noisy. A gap is at Γ. It passes over one filled level for every 20 anions, and up to as many empty ones that are spread over fewer than ten atoms. Our DFT code is version 0.2.0, and VASP is version 6.6.1, in our patched build r10. PET-MAD gives forces in two ways, as the gradient of its energy and by a quicker direct prediction, which needn't agree with it. This cell was quenched with the gradient, and the glasses in the method's own check against measurements with the direct forces. The optical permittivity is from r²SCAN in VASP.", "check_against_measurements": {"summary": "This method failed its check, against internal photoemission from one group on 12 channels and photoemission from seven groups on silicon. Between channels, a change in the insulator's conduction edge over the channel's valence edge was 0.68 eV off (root mean square), where 0.5 was allowed and predicting no change gives 0.70. A change of insulator was 0.69 eV off for electrons, against 0.64, and 0.87 for holes, against 0.92. Without silica, both were about twice as far off as predicting no change. Against internal photoemission, the conduction edges of insulators other than silica lay 0.5 eV too low on silicon, on average, and 0.5 eV too high on germanium. Barriers for holes were 0.7 eV too high on average, and Al₂O₃'s and HfO₂'s on silicon 0.9 to 2.3 eV too high. Nine of the alloy channels weren't compared, SiGe among them. The channel's gap, which the barrier for electrons subtracts, is unchecked, as are the density, the permittivity and the bonds.", "properties": {}}, "caveats": ["By our own rule, a cell is partly crystallised if its cations' strongest Bragg peak is over half a perfect crystal's. Glassy ones have 0.15 to 0.4 of it, and some lie between.", "The hybrid's gaps of these glasses can miss those of real films by about 2 eV either way. Silica's is 9.9 eV against a measured 8.9 (Afanas'ev and Stesmans, 2000)."], "quench_ps": 14.1, "partly_crystallised": false, "density_g_cm3": 2.97, "optical_permittivity_zz": 3.309, "gap_ev": {"r2scan": 3.375, "hse06": 4.302, "dielectric_dependent_pbe0": 5.478, "dielectric_dependent_pbe0_with_vibrations": 5.199}, "cations": {"Ca": {"anions_around": 5.196, "median_bond_angstrom": 2.347}, "Mg": {"anions_around": 4.167, "median_bond_angstrom": 1.978}}, "largest_force_left_ev_angstrom": 0.014, "structure_from_learned_potential": {"lattice_angstrom": [[12.04, 0.0, 0.0], [0.0, 12.04, 0.0], [0.0, 0.0, 12.04]], "sites_fractional": [["O", 0.2299, 0.246, 0.3257], ["Ca", 0.7348, 0.9662, 0.0003], ["O", 0.3441, 0.6994, 0.2407], ["O", 0.7773, 0.1061, 0.1344], ["Ca", 0.9283, 0.0746, 0.4871], ["O", 0.115, 0.6182, 0.0545], ["Ca", 0.4933, 0.508, 0.5474], ["Ca", 0.6971, 0.2196, 0.8672], ["Ca", 0.9939, 0.596, 0.1856], ["Ca", 0.1975, 0.0212, 0.0643], ["O", 0.9061, 0.8063, 0.9548], ["Ca", 0.5098, 0.7325, 0.0135], ["O", 0.9066, 0.4265, 0.2454], ["Ca", 0.1346, 0.1469, 0.6969], ["O", 0.232, 0.2708, 0.5785], ["Ca", 0.9468, 0.8746, 0.1505], ["Ca", 0.2514, 0.7664, 0.0931], ["Ca", 0.5716, 0.6833, 0.7539], ["O", 0.1589, 0.0754, 0.8674], ["Ca", 0.6215, 0.9735, 0.5242], ["O", 0.8141, 0.4188, 0.4933], ["O", 0.1011, 0.5957, 0.8198], ["Ca", 0.2719, 0.6674, 0.8415], ["Mg", 0.861, 0.0454, 0.729], ["O", 0.1359, 0.0411, 0.5071], ["Ca", 0.5633, 0.9558, 0.7909], ["Mg", 0.042, 0.7081, 0.9391], ["O", 0.3968, 0.0556, 0.7466], ["Ca", 0.7505, 0.9947, 0.2843], ["O", 0.254, 0.8198, 0.7066], ["Mg", 0.1465, 0.197, 0.4576], ["Ca", 0.4595, 0.5703, 0.3006], ["O", 0.9649, 0.9174, 0.7175], ["O", 0.6507, 0.8182, 0.8912], ["O", 0.2865, 0.9663, 0.2276], ["O", 0.9456, 0.2892, 0.002], ["O", 0.4794, 0.153, 0.2327], ["Ca", 0.6796, 0.3361, 0.6236], ["Ca", 0.1072, 0.8737, 0.6056], ["O", 0.5987, 0.8925, 0.3529], ["Ca", 0.2002, 0.6733, 0.3714], ["Ca", 0.4388, 0.1832, 0.8754], ["Ca", 0.7229, 0.5001, 0.3076], ["O", 0.6783, 0.3298, 0.2577], ["Ca", 0.4132, 0.8493, 0.3225], ["Ca", 0.6875, 0.7423, 0.2951], ["Ca", 0.4503, 0.0228, 0.0934], ["O", 0.7414, 0.1213, 0.4303], ["O", 0.3383, 0.5665, 0.4584], ["Mg", 0.9373, 0.2467, 0.8382], ["O", 0.7204, 0.9785, 0.693], ["Ca", 0.0162, 0.9574, 0.8971], ["O", 0.9502, 0.1583, 0.6612], ["O", 0.1284, 0.504, 0.303], ["Ca", 0.6247, 0.2133, 0.1245], ["Ca", 0.1397, 0.9264, 0.3465], ["O", 0.818, 0.3358, 0.7648], ["O", 0.9245, 0.9316, 0.3563], ["O", 0.3349, 0.333, 0.8202], ["Ca", 0.5749, 0.2193, 0.3848], ["Ca", 0.4901, 0.4434, 0.8097], ["O", 0.4179, 0.4363, 0.1836], ["Ca", 0.1989, 0.2528, 0.9303], ["Ca", 0.815, 0.3908, 0.0833], ["O", 0.8485, 0.649, 0.3644], ["O", 0.8341, 0.6481, 0.7035], ["O", 0.0197, 0.0294, 0.0875], ["Mg", 0.9099, 0.1389, 0.0481], ["Ca", 0.9526, 0.3376, 0.6136], ["O", 0.6099, 0.5857, 0.9099], ["Ca", 0.3376, 0.2763, 0.1685], ["O", 0.7602, 0.8455, 0.1501], ["Ca", 0.0172, 0.6264, 0.6589], ["Ca", 0.7684, 0.5097, 0.825], ["O", 0.0794, 0.4736, 0.5684], ["Ca", 0.8288, 0.278, 0.354], ["Ca", 0.2069, 0.4186, 0.7088], ["O", 0.0534, 0.729, 0.5036], ["O", 0.8782, 0.5467, 0.0011], ["Ca", 0.0749, 0.3285, 0.2304], ["O", 0.52, 0.3329, 0.516], ["Ca", 0.8167, 0.8167, 0.7744], ["Ca", 0.264, 0.5239, 0.1212], ["O", 0.3692, 0.6193, 0.9933], ["Ca", 0.2326, 0.4158, 0.4404], ["O", 0.0775, 0.3186, 0.7936], ["Ca", 0.4198, 0.2203, 0.626], ["O", 0.3309, 0.1489, 0.0285], ["O", 0.4608, 0.0804, 0.4939], ["O", 0.8608, 0.0948, 0.8888], ["O", 0.6492, 0.3445, 0.9942], ["Ca", 0.7493, 0.5933, 0.5453], ["O", 0.6286, 0.6165, 0.1666], ["O", 0.0648, 0.7673, 0.2572], ["Ca", 0.3547, 0.7159, 0.5866], ["O", 0.506, 0.835, 0.6412], ["O", 0.3894, 0.8755, 0.0005], ["O", 0.152, 0.8364, 0.9516], ["O", 0.5838, 0.08, 0.9612], ["Ca", 0.3629, 0.9548, 0.5944], ["O", 0.283, 0.8417, 0.453], ["O", 0.6321, 0.514, 0.6759], ["Ca", 0.7575, 0.6942, 0.0198], ["O", 0.6048, 0.5991, 0.4205], ["O", 0.1793, 0.3621, 0.0794], ["Ca", 0.9727, 0.5027, 0.4148], ["O", 0.9983, 0.2461, 0.4212], ["Ca", 0.0469, 0.4597, 0.9512], ["O", 0.5611, 0.2677, 0.7541], ["Ca", 0.5471, 0.4866, 0.0604], ["Mg", 0.9524, 0.7722, 0.386], ["Ca", 0.3478, 0.1, 0.3489], ["Ca", 0.2859, 0.9354, 0.85], ["O", 0.3988, 0.5861, 0.7164]]}, "structure_after_r2scan": {"lattice_angstrom": [[11.977, 0.001, -0.038], [0.001, 12.11, 0.007], [-0.038, 0.007, 11.958]], "sites_fractional": [["O", 0.2298, 0.2448, 0.3228], ["Ca", 0.734, 0.9658, 0.0002], ["O", 0.3437, 0.6994, 0.2432], ["O", 0.7747, 0.1074, 0.1351], ["Ca", 0.9299, 0.0754, 0.4867], ["O", 0.1156, 0.6203, 0.0546], ["Ca", 0.4934, 0.508, 0.5486], ["Ca", 0.6975, 0.2181, 0.866], ["Ca", 0.9934, 0.5953, 0.1851], ["Ca", 0.1946, 0.0231, 0.0647], ["O", 0.9063, 0.8054, 0.9539], ["Ca", 0.5125, 0.7333, 0.0154], ["O", 0.9052, 0.4258, 0.2434], ["Ca", 0.1375, 0.1492, 0.6968], ["O", 0.2311, 0.2734, 0.5777], ["Ca", 0.9474, 0.8716, 0.1489], ["Ca", 0.2529, 0.769, 0.0957], ["Ca", 0.5745, 0.6816, 0.7536], ["O", 0.155, 0.0776, 0.8684], ["Ca", 0.6211, 0.9758, 0.5236], ["O", 0.8126, 0.4163, 0.4916], ["O", 0.1043, 0.5969, 0.8192], ["Ca", 0.2768, 0.6666, 0.8433], ["Mg", 0.8604, 0.0458, 0.7283], ["O", 0.1383, 0.0426, 0.5064], ["Ca", 0.561, 0.9541, 0.7912], ["Mg", 0.0453, 0.7111, 0.9381], ["O", 0.3917, 0.0567, 0.7465], ["Ca", 0.7517, 0.9938, 0.2842], ["O", 0.2541, 0.8197, 0.7095], ["Mg", 0.1475, 0.1977, 0.4561], ["Ca", 0.46, 0.5715, 0.3023], ["O", 0.9637, 0.9175, 0.7176], ["O", 0.6511, 0.8188, 0.891], ["O", 0.2871, 0.963, 0.2261], ["O", 0.9439, 0.2886, 0.0039], ["O", 0.4785, 0.1529, 0.2319], ["Ca", 0.6805, 0.3336, 0.6211], ["Ca", 0.1071, 0.8751, 0.6066], ["O", 0.5994, 0.8928, 0.3524], ["Ca", 0.2001, 0.6727, 0.3735], ["Ca", 0.44, 0.183, 0.8749], ["Ca", 0.7221, 0.4993, 0.3081], ["O", 0.677, 0.3308, 0.2545], ["Ca", 0.4134, 0.8483, 0.324], ["Ca", 0.6883, 0.7415, 0.2972], ["Ca", 0.4493, 0.0222, 0.0933], ["O", 0.7415, 0.1222, 0.4302], ["O", 0.338, 0.567, 0.4603], ["Mg", 0.9388, 0.2456, 0.8386], ["O", 0.7185, 0.9799, 0.6933], ["Ca", 0.0143, 0.9587, 0.8973], ["O", 0.9517, 0.1575, 0.6616], ["O", 0.1293, 0.5036, 0.3008], ["Ca", 0.6222, 0.2139, 0.1222], ["Ca", 0.1395, 0.9247, 0.347], ["O", 0.8184, 0.3344, 0.7645], ["O", 0.9236, 0.9294, 0.3602], ["O", 0.3367, 0.3327, 0.8193], ["Ca", 0.5743, 0.22, 0.383], ["Ca", 0.4963, 0.4399, 0.8101], ["O", 0.4172, 0.4368, 0.1874], ["Ca", 0.2003, 0.2543, 0.9297], ["Ca", 0.8115, 0.3911, 0.0817], ["O", 0.8501, 0.647, 0.3648], ["O", 0.8337, 0.6477, 0.705], ["O", 0.0169, 0.0291, 0.0912], ["Mg", 0.9083, 0.1387, 0.0494], ["Ca", 0.9542, 0.3362, 0.6134], ["O", 0.6135, 0.5874, 0.9114], ["Ca", 0.3381, 0.2775, 0.1678], ["O", 0.7599, 0.8447, 0.1505], ["Ca", 0.0184, 0.6268, 0.6582], ["Ca", 0.7694, 0.5075, 0.8248], ["O", 0.0785, 0.4743, 0.5679], ["Ca", 0.828, 0.277, 0.3511], ["Ca", 0.2079, 0.4205, 0.7086], ["O", 0.0563, 0.7308, 0.5051], ["O", 0.8771, 0.5452, 0.0005], ["Ca", 0.0742, 0.3294, 0.2269], ["O", 0.518, 0.334, 0.5136], ["Ca", 0.8159, 0.8168, 0.7738], ["Ca", 0.2631, 0.5256, 0.1243], ["O", 0.3727, 0.6183, 0.9976], ["Ca", 0.2334, 0.4161, 0.439], ["O", 0.0779, 0.3201, 0.7934], ["Ca", 0.4189, 0.2203, 0.6242], ["O", 0.3303, 0.1488, 0.0282], ["O", 0.461, 0.0813, 0.4935], ["O", 0.8603, 0.0939, 0.8892], ["O", 0.6414, 0.3453, 0.9888], ["Ca", 0.7511, 0.5892, 0.5459], ["O", 0.6277, 0.617, 0.1682], ["O", 0.0647, 0.7664, 0.258], ["Ca", 0.3547, 0.7171, 0.5889], ["O", 0.5053, 0.8357, 0.6411], ["O", 0.392, 0.8744, 0.9983], ["O", 0.1506, 0.8417, 0.9566], ["O", 0.5832, 0.0794, 0.961], ["Ca", 0.3614, 0.9558, 0.5935], ["O", 0.2827, 0.8419, 0.4538], ["O", 0.6337, 0.5092, 0.6771], ["Ca", 0.7577, 0.6935, 0.0178], ["O", 0.6056, 0.6, 0.4234], ["O", 0.18, 0.365, 0.0774], ["Ca", 0.9717, 0.498, 0.4128], ["O", 0.9985, 0.2475, 0.4203], ["Ca", 0.0463, 0.4618, 0.9504], ["O", 0.562, 0.2638, 0.7507], ["Ca", 0.5427, 0.4894, 0.0604], ["Mg", 0.953, 0.7708, 0.387], ["Ca", 0.3465, 0.098, 0.3471], ["Ca", 0.2835, 0.9369, 0.8514], ["O", 0.4022, 0.586, 0.718]]}, "run_times": ["r²SCAN and HSE06 on the channel's crystal in our DFT code (8 atoms): 91 s on 16 vCPUs (AMD EPYC).", "melt and quench of the insulator on the channel with PET-MAD, 10 runs (258 atoms): 601 to 1,507 s each on 16 vCPUs (AMD EPYC, Intel Xeon).", "r²SCAN relaxation of the stack in our DFT code, 10 runs (258 atoms): 373 to 767 s each on 16 vCPUs (AMD EPYC, Intel Xeon).", "melt, quench and vibrations of the glass with PET-MAD, on its energy's gradient, 6 runs (114 atoms): 2,410 to 3,316 s each on 4 vCPUs (AMD EPYC).", "r²SCAN relaxation of the glass in our DFT code, 6 runs (114 atoms): 103 to 361 s each on 16 vCPUs (AMD EPYC, Intel Xeon).", "levels of the glass in our DFT code, once with HSE06 and twice with dielectric-dependent PBE0, 6 runs (114 atoms): 290 to 635 s each on 16 vCPUs (AMD EPYC, Intel Xeon)."]}